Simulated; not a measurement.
{"formula": "Li4RhOsO6", "space_group": "C2", "property": "effective masses", "method": {"name": "r²SCAN without spin–orbit coupling or phonons, as the bare bands' conductivity masses, averaged over each edge's carriers at 300 K", "program": "The DFT code and BoltzTraP2 26.3.1"}, "notes": ["A carrier's mass is the harmonic mean over directions.", "The distance to the next band is the least at one k-point, among the states within 0.1 eV of the edge.", "Spin–orbit coupling on its heavy atoms can change the masses markedly.", "The moments are held in their order, which a real crystal may have lost at 300 K. Another order, even of nearly the same energy, can halve or double a heavy mass.", "Values are capped at 50 mₑ. A heavier mass is only rough, and the interpolation's noise can make it far too light.", "The remaining notes are on the crystal's structure and ground state.", "With spin–orbit coupling a gap in r²SCAN is usually too narrow, so it needn't be nearer the real one than the gap without.", "The magnetic orders were compared without spin–orbit coupling, which is strong on Os, and can change which is lowest.", "r²SCAN can choose the wrong magnetic order, or give one to a crystal that really has none."], "caution": "Some of these results are doubtful; see the notes after them.", "values": {"electron_mass_mₑ": 3.5, "electron_masses_by_direction_mₑ": {"along a": 2.3, "along b": 2.4, "normal to the ab plane": "over 50"}, "electron_density_of_states_mass_mₑ": 7.0, "effective_density_of_conduction_states_at_300_K_per_cm3": 4.6e+20, "distance_to_the_next_conduction_band_of_its_spin_eV": 0.2, "hole_mass_mₑ": 13, "hole_masses_by_direction_mₑ": {"along b": 9.5, "at 8° from the normal to the bc plane": 12, "at 8° from c": 28}, "hole_density_of_states_mass_mₑ": 8.6, "effective_density_of_valence_states_at_300_K_per_cm3": 6.4e+20, "distance_to_the_next_valence_band_of_its_spin_eV": 0.02}, "structure": {"cell": {"a": 5.108, "b": 8.832, "c": 5.101, "beta": 109.56}, "sites": [["Li", "2a", 0, 0, 0], ["Li", "2a", 0, 0.3203, 0], ["Li", "2a", 0, 0.6681, 0], ["Li", "2b", 0, 0.1622, 0.5], ["Rh", "2b", 0, 0.8292, 0.5], ["Os", "2b", 0, 0.496, 0.5], ["O", "4c", 0.2337, 0.6568, 0.7377], ["O", "4c", 0.2407, 0.4925, 0.2669], ["O", "4c", 0.2431, 0.3385, 0.7355]], "relaxed_in": "r²SCAN", "starting_structure": "a calculated one from the Open Quantum Materials Database"}, "ground_state": {"method": "r²SCAN", "program": "dft", "energy_above_hull_meV_per_atom": 0, "magnetic_order": "antiferromagnetic"}, "notes_on_the_results": {"notes": ["Electrons: 2.27 mₑ along a, 2.37 along b and 3400 normal to the ab plane, with a harmonic mean of 3.48. Their density-of-states mass, with all bands and valleys, is 6.99 mₑ. At the edge's own wavevector, the next band of its spin lies 0.31 eV higher. Among the states within 0.1 eV of the edge, that vertical distance falls to about 0.20 eV.", "The gap of these bands, 1.18 eV, is well under HSE06's, 2.52, so their edges may be other states than the real ones, or have other shapes.", "The magnetic cell is twice as large as the crystal's primitive cell. That folds the bands, so the next band can be the same one, brought from another wavevector.", "The remaining notes are on the crystal's structure and ground state.", "Without a U, the gap in r²SCAN of a compound with moments on an open d shell can be several times too narrow."], "on_the_method": {"known_error": "We have no test on magnets or on bands as narrow as its electrons' and holes', whose masses depend strongly on the functional, and whose real carriers often hop as small polarons."}}, "run_times": {"this_property": ["r²SCAN single point with band energies, 5 runs (24 atoms, 225 k-points, spin-polarised): from 17 s (bands at 78 k-points) to 2.5 min (bands at 320 k-points) on 16 vCPUs, summing to 5.6 min.", "BoltzTraP2, band interpolation and Boltzmann transport (24 atoms, 16 bands, 319 irreducible k-points): 7 s on 4 vCPUs (AMD EPYC).", "Together these used 90 vCPU-minutes."]}}